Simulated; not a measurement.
{"series": "Guests put into the same voids of amorphous WSi₂, in which only the guest changes", "guest": "Rh", "host": "amorphous WSi₂", "what": "One extra Rh atom, put in turn into each cell's roomiest void and the roomiest that lies 4.5 Å or more from that, and the lowest way that was found out of the place in which it comes to rest. That can be the site of a host atom, which it has pushed away. These are single hops, often uphill or with neighbours moving too, and not a path across the film.", "method": "Plane-wave PAW DFT in our DFT code, in neutral cells at the host's own lattice, with a Gaussian smearing of 0.1 eV and no vibrational terms. r²SCAN relaxed the atoms to about 0.025 eV/Å, and ran climbing-image elastic bands to 0.06, at the one k-point (¼, ¼, ¼) and without the program's default test that a top has only one unstable direction. Its energies are single points with a search for lower electronic states, on a shifted 2×2×2 mesh, with a smooth cutoff centred on 510 eV, and are extrapolated to no smearing. PBEsol and RPBE have the same structures, scaled to the host's volume in that functional, with no relaxation or search of their own, so a very low barrier can come out negative. They start from r²SCAN's state, or for a foreign guest from V to Ni afresh, with a moment on it.", "search": "The learned potential PET-MAD-S 1.6 let the guest fall, up to six times, to any lower state that it found within 2 Å or behind a barrier under 0.3 eV. It then pulled it in up to 16 directions until it rested in a well 2 Å or more away, and relaxed up to six of those paths. r²SCAN ran up to four of the lowest. From r²SCAN's start, another learned potential then made bands to up to 32 points around the guest, and r²SCAN ran up to three of the lowest. Where r²SCAN met a lower start, both searches proposed again from there, for up to six rounds in all. r²SCAN's lowest band from the last start that moves the guest 1.8 Å or more is given, with any that ends in a well preferred. In 1 of the voids a like guest's result pointed to a much lower path or site, so its path, or its whole structure with this guest in its place, was tried too, with more rounds from any lower start. ", "definitions": "The solution energy is the cell's with the guest, less the host's and that of an atom of the guest's element. Where the host relaxed to a lower state once the guest was taken out, that state is the reference (host_settled_by_eV). The barrier is the path's top over its start, and the top over the element is the sum of those two. Any settling of the glass along the path counts in its top and end. Where the guest's resting place includes the chief moves of a still lower state, which the same cell reached once a guest was taken out in another run, that one is the reference (host_settled_in_another_run_by_eV). An element's reference is its crystal, relaxed in each functional: face-centred cubic Rh. A rate is (kT/h) exp(−barrier/kT), with that prefactor assumed, for a guest that is already at the start. It ignores the hop back, and so is no rate of diffusion. Neighbours lie within 0.45 Å of the sum of the two covalent radii. Charges and volumes are Bader's, and are null where the program warned of unstable basins at or beside the guest, and for Be, whose charges proved erratic. Moments are Hirshfeld's, and in a host that is otherwise no magnet a small one on the cell alone may be an artefact. atoms_near lists those within 3.6 Å of the guest, by their x, y and z from it in Å. band is at the one k-point, and gives each image's distance of the guest from its start in Å, and its energy in eV. Of the other bands, an unfinished one was usually stopped as too high, so its top is no saddle, and one to no well ends under 0.05 eV below its top. band's_warnings are the program's own codes. estimated_change_at_a_relaxed_volume_eV comes from the pressures and the bulk modulus, and isn't included in any value.", "lab_check": "This missed its check. It rests on three loose measurements of Cu's activation energy, with a mark of 25% on average. The last probably includes the energy of solution, and our mean top over the element is 58% under it. We found no value that we could use for amorphous Ta–N, Ta–Si–N, Ti–Si–N, W–N or a carbide. In 32 scored cases in metallic glasses the same barrier was on average 53% off, and too low in all. So these single hops' barriers and rates shouldn't be taken for those of long-range diffusion. No solution energy was checked.", "known_errors": "Sites differ, so in nitrides and carbides a case's mean solution energy has a standard error of about 0.24 eV (34% of its typical size), and its mean barrier one of 0.23 eV (18%). In other hosts those are 0.16 eV (26%) and 0.18 eV (16%). A missed path leaves a barrier too high, and a missed site leaves a solution energy too high and usually its barrier too low. A settling of the glass that no run exposed counts as binding, and leaves a solution energy too low. The later rounds of the search lowered the first round's top by over 0.1 eV in 161 of 791 voids. In 5% of hops the motion across the top is chiefly the host's, so the barrier of the guest's own step may differ. In 15 cases, a search twice as hard from another seed moved 90 solution energies by a mean of 0.24 eV (31% of their mean size): 22 down and 14 up by over 0.1 eV, and at worst by 2.0. It moved 88 barriers by a mean of 0.29 eV (22% of their mean size): 22 down and 24 up by over 0.1 eV, and at worst by 2.5. It moved those 15 cases' mean barriers by a mean of 0.16 eV (12% of their mean size). Going from the one k-point to the mesh moved 1309 barriers of voids and vacancies by a mean of 0.05 eV (5% of their mean size), and a 3×3×3 mesh then moved 16 voids' barriers by a mean of 0.02 eV (1% of their mean size). VASP's r²SCAN, on the same structures, differed from 23 barriers by a mean of 0.005 eV (0.5% of their mean size). The test of a top's order left 13 voids' barriers unchanged, 12 of them in metallic glasses. Three more, in trial cells of nitrides, gave no comparison, as the repeat found a lower start. No larger cell was tried.", "the_host": {"cells": "3 periodic cells with no surface, chosen from four or five for a low energy and no strong Bragg peak, though so small a cell can be partly ordered or demixed. Learned potentials quenched them from the melt (NEP89, under 1 GPa, at about 2 and 10 K/ps). The learned PET-MAD-S 1.6 annealed each briefly and kept whichever of 580 or more local disturbances, swaps of unlike atoms among them, lowered it, and r²SCAN relaxed it to about zero stress. Such a glass can still settle further, and a deposited film can be more porous, less pure or crystalline.", "atoms_in_a_cell": {"Si": 72, "W": 36}, "in_r²SCAN_without_spin": {"density_g_cm3": 9.02, "one_cell's_rough_bulk_modulus_GPa": 180, "states_at_the_Fermi_level_per_eV_and_atom": 0.32, "mean_Bader_charges_e": {"Si": -0.1, "W": 0.2}}}, "over_the_voids": {"solution_energy_eV": {"count": 6, "mean": {"r²SCAN": -1.91, "PBEsol": -1.99, "RPBE": -1.8}, "r²SCAN's_range": [-2.56, -1.23], "r²SCAN's_standard_error": 0.22, "methods'_agreement_beyond_0.05_eV": {"on_each_member's_sign": {"agree": 6, "disagree": 0}, "on_each_pair's_order": {"agree": 13, "disagree": 0, "too_close_to_tell": 2}}}, "barrier_eV": {"count": 6, "mean": {"r²SCAN": 1.22, "PBEsol": 1.27, "RPBE": 1.13}, "r²SCAN's_range": [0.64, 1.62], "r²SCAN's_standard_error": 0.15, "methods'_agreement_beyond_0.05_eV": {"on_each_member's_sign": {"agree": 6, "disagree": 0}, "on_each_pair's_order": {"agree": 12, "disagree": 1, "too_close_to_tell": 2}}}, "top_over_the_element_eV": {"count": 6, "mean": {"r²SCAN": -0.7, "PBEsol": -0.72, "RPBE": -0.67}, "r²SCAN's_range": [-1.35, -0.17], "r²SCAN's_standard_error": 0.17, "methods'_agreement_beyond_0.05_eV": {"on_each_member's_sign": {"agree": 5, "disagree": 0, "too_close_to_tell": 1}, "on_each_pair's_order": {"agree": 12, "disagree": 2, "too_close_to_tell": 1}}}}, "voids": [{"cell": 1, "took_the_site_of_a_host_atom": "Si", "doubts": ["Some of these results are doubtful; see the notes after them."], "solution_energy_eV": {"r²SCAN": -1.28, "PBEsol": -1.41, "RPBE": -1.3}, "barrier_eV": {"r²SCAN": 1.11, "PBEsol": 1.45, "RPBE": 1.26}, "top_over_the_element_eV": {"r²SCAN": -0.17, "PBEsol": 0.04, "RPBE": -0.04}, "end_over_start_eV": {"r²SCAN": 0.54, "PBEsol": 0.57, "RPBE": 0.63}, "log10_of_the_hop's_rate_per_s": {"100 °C": {"r²SCAN": -2.1, "PBEsol": -6.7, "RPBE": -4.1, "spread": 4.6}, "400 °C": {"r²SCAN": 4.8, "PBEsol": 2.3, "RPBE": 3.7, "spread": 2.5}}, "host_settled_in_another_run_by_eV": {"r²SCAN": 0.21}, "in_r²SCAN": {"start's_distance_from_the_void_Å": 2.2, "at_the_start": {"neighbours": {"Si": {"count": 7, "shortest_Å": 2.4, "mean_Å": 2.49}, "W": {"count": 4, "shortest_Å": 2.84, "mean_Å": 2.99}}, "charge_e": -1.13, "volume_Å³": 17.0, "moment_μB": 0.0, "atoms_near": "Si 2.30 0.04 0.68; Si -0.15 -1.35 1.99; Si -1.90 -0.98 -1.12; Si 1.45 -1.07 -1.68; Si -1.34 1.60 -1.35; Si -2.39 0.33 0.89; Si 0.35 2.41 1.08; W 1.37 2.07 -1.38; W 0.20 -2.93 -0.59; W -0.07 0.20 -3.05; W -0.90 1.02 2.75"}, "host_atoms_displaced_over_1_Å_at_the_start": {"Si": 2}, "rise_in_the_cell's_pressure_on_insertion_GPa": 1.33, "estimated_change_at_a_relaxed_volume_eV": {"solution_energy": -0.07, "barrier": -0.06}, "at_the_top": {"neighbours": {"Si": {"count": 6, "shortest_Å": 2.22, "mean_Å": 2.47}, "W": {"count": 2, "shortest_Å": 2.72, "mean_Å": 2.83}}, "charge_e": -1.43, "volume_Å³": 17.9, "moment_μB": 0.0, "atoms_near": "Si 0.49 -1.00 -1.92; Si 1.87 -1.09 0.78; Si -0.73 -1.77 1.31; Si -0.20 2.32 0.67; Si 2.10 1.69 0.00; W -1.54 0.73 2.12; Si -2.83 -0.07 0.03; W 0.90 1.60 -2.29; Si 0.99 1.13 2.61; Si -2.03 -1.26 -1.98; Si -1.78 1.27 -2.31; Si 2.84 -0.12 -2.02; W -0.36 -3.30 -1.34"}, "moving_most_across_the_top": "the guest", "at_the_end": {"neighbours": {"Si": {"count": 7, "shortest_Å": 2.26, "mean_Å": 2.48}, "W": {"count": 3, "shortest_Å": 2.99, "mean_Å": 3.02}}, "charge_e": -1.2, "volume_Å³": 17.3, "moment_μB": 0.0}, "jump_Å": 1.92, "neighbours_left_behind": 6, "other_atoms_that_moved_over_1_Å": ["Si 2.6"], "band": [[0.0, 0.0], [0.1, -0.03], [0.1, 0.31], [0.1, 0.42], [0.1, 0.38], [0.3, 0.6], [1.0, 1.07], [1.5, 1.07], [1.9, 0.67], [2.0, 0.45], [1.9, 0.45]], "band's_warnings": ["neb_end_point"], "other_bands'_tops_eV": ["1.17", "1.44 (unfinished)", "2.42 (unfinished)"], "moved_with_spin": false, "rise_in_the_cell's_pressure_from_start_to_top_GPa": 0.58}, "notes_on_the_results": {"doubts": ["The guest was still finding lower places when its search ended, so fewer ways out of the last were tried."]}}, {"cell": 1, "solution_energy_eV": {"r²SCAN": -2.13, "PBEsol": -2.17, "RPBE": -1.98}, "barrier_eV": {"r²SCAN": 1.62, "PBEsol": 1.51, "RPBE": 1.42}, "top_over_the_element_eV": {"r²SCAN": -0.51, "PBEsol": -0.66, "RPBE": -0.56}, "end_over_start_eV": {"r²SCAN": 1.32, "PBEsol": 1.27, "RPBE": 1.2}, "log10_of_the_hop's_rate_per_s": {"100 °C": {"r²SCAN": -9.0, "PBEsol": -7.5, "RPBE": -6.2, "spread": 2.8}, "400 °C": {"r²SCAN": 1.0, "PBEsol": 1.8, "RPBE": 2.5, "spread": 1.5}}, "host_settled_by_eV": {"r²SCAN": 0.3}, "in_r²SCAN": {"start's_distance_from_the_void_Å": 1.8, "at_the_start": {"neighbours": {"Si": {"count": 7, "shortest_Å": 2.36, "mean_Å": 2.46}, "W": {"count": 3, "shortest_Å": 2.96, "mean_Å": 2.99}}, "charge_e": -1.37, "volume_Å³": 17.8, "moment_μB": 0.0}, "host_atoms_displaced_over_1_Å_at_the_start": {"Si": 1}, "rise_in_the_cell's_pressure_on_insertion_GPa": 0.83, "estimated_change_at_a_relaxed_volume_eV": {"solution_energy": -0.04, "barrier": -0.01}, "at_the_top": {"neighbours": {"Si": {"count": 7, "shortest_Å": 2.29, "mean_Å": 2.5}, "W": {"count": 3, "shortest_Å": 2.94, "mean_Å": 3.05}}, "charge_e": -1.09, "volume_Å³": 17.0, "moment_μB": 0.0, "atoms_near": "Si -1.04 0.91 -1.82; Si 2.03 -0.74 -0.87; Si 0.92 -1.36 1.67; Si -2.30 0.65 0.78; Si -0.46 2.34 0.99; Si -0.93 -1.61 -1.93; Si 2.11 1.73 -0.13; W -0.56 0.43 2.86; W 0.83 -2.92 -0.58; W 1.59 1.00 -2.50; Si 1.72 1.49 2.24; Si -1.53 -2.82 0.36; W 3.39 -0.29 1.16"}, "moving_most_across_the_top": "the guest", "at_the_end": {"neighbours": {"Si": {"count": 7, "shortest_Å": 2.28, "mean_Å": 2.42}, "W": {"count": 4, "shortest_Å": 2.84, "mean_Å": 3.03}}, "charge_e": -1.46, "volume_Å³": 17.1, "moment_μB": 0.0}, "jump_Å": 1.94, "neighbours_left_behind": 5, "other_atoms_that_moved_over_1_Å": [], "band": [[0.0, 0.0], [0.2, 0.14], [0.4, 0.52], [0.7, 1.29], [1.1, 1.71], [1.4, 1.56], [1.6, 1.46], [1.8, 1.47], [1.9, 1.39], [1.9, 1.35]], "other_bands'_tops_eV": ["2.45", "2.45", "2.45", "2.64", "2.05 (unfinished)"], "moved_with_spin": false, "rise_in_the_cell's_pressure_from_start_to_top_GPa": 0.17}}, {"cell": 2, "solution_energy_eV": {"r²SCAN": -1.94, "PBEsol": -2.12, "RPBE": -1.77}, "barrier_eV": {"r²SCAN": 1.34, "RPBE": 1.3}, "top_over_the_element_eV": {"r²SCAN": -0.6, "PBEsol": -0.56, "RPBE": -0.47}, "end_over_start_eV": {"r²SCAN": 1.16, "PBEsol": 1.73, "RPBE": 1.32}, "log10_of_the_hop's_rate_per_s": {"100 °C": {"r²SCAN": -5.2, "PBEsol": -8.2, "RPBE": -4.7, "spread": 3.5}, "400 °C": {"r²SCAN": 3.1, "PBEsol": 1.5, "RPBE": 3.4, "spread": 1.9}}, "host_settled_in_another_run_by_eV": {"r²SCAN": 0.26}, "in_r²SCAN": {"start's_distance_from_the_void_Å": 0.7, "at_the_start": {"neighbours": {"Si": {"count": 7, "shortest_Å": 2.37, "mean_Å": 2.55}, "W": {"count": 4, "shortest_Å": 2.86, "mean_Å": 3.03}}, "charge_e": -0.8, "volume_Å³": 16.9, "moment_μB": 0.0, "atoms_near": "Si -2.37 0.11 0.08; Si 0.40 -0.33 -2.38; Si 0.52 -2.28 -0.91; Si 2.27 -1.10 0.28; Si 0.51 2.16 -1.44; Si -1.18 -1.73 1.62; Si 0.47 2.00 1.73; W 1.29 -0.52 2.50; W 2.57 1.47 0.26; W -1.50 0.60 2.61; W -1.76 0.97 -2.53; Si -2.20 2.52 1.17"}, "host_atoms_displaced_over_1_Å_at_the_start": {"Si": 2}, "rise_in_the_cell's_pressure_on_insertion_GPa": -0.5, "estimated_change_at_a_relaxed_volume_eV": {"solution_energy": 0.02, "barrier": -0.03}, "at_the_top": {"neighbours": {"Si": {"count": 6, "shortest_Å": 2.34, "mean_Å": 2.48}, "W": {"count": 3, "shortest_Å": 3.06, "mean_Å": 3.12}}, "charge_e": -1.02, "volume_Å³": 18.7, "moment_μB": 0.0, "atoms_near": "Si -0.54 0.52 -2.21; Si -0.32 -2.21 0.72; Si -0.52 2.38 0.19; Si 1.34 -0.81 1.89; Si 2.07 -1.14 -0.78; Si 2.44 1.24 -0.51; W 1.68 1.65 1.95; W -2.71 1.18 -0.82; Si -2.67 0.50 1.64; W -2.03 -1.74 -1.83; Si 0.18 -1.62 -3.03"}, "moving_most_across_the_top": "Si, 3.2 Å from the guest", "at_the_end": {"neighbours": {"Si": {"count": 6, "shortest_Å": 2.33, "mean_Å": 2.46}, "W": {"count": 3, "shortest_Å": 3.0, "mean_Å": 3.19}}, "charge_e": -1.01, "volume_Å³": 19.0, "moment_μB": 0.0}, "jump_Å": 2.01, "neighbours_left_behind": 5, "other_atoms_that_moved_over_1_Å": ["Si 1.6", "Si 1.3"], "band": [[0.0, 0.0], [0.1, 0.04], [0.5, 0.31], [1.4, 1.45], [1.8, 1.33], [1.9, 1.46], [2.0, 1.28]], "other_bands'_tops_eV": ["1.82", "1.82", "1.92", "1.78 (unfinished)", "1.92 (unfinished)", "2.16 (unfinished)"], "proposed_paths_that_gave_no_band": 1, "moved_with_spin": false, "rise_in_the_cell's_pressure_from_start_to_top_GPa": 0.72}}, {"cell": 2, "took_the_site_of_a_host_atom": "Si", "solution_energy_eV": {"r²SCAN": -2.56, "PBEsol": -2.68, "RPBE": -2.44}, "barrier_eV": {"r²SCAN": 1.6, "PBEsol": 1.73, "RPBE": 1.59}, "top_over_the_element_eV": {"r²SCAN": -0.96, "PBEsol": -0.95, "RPBE": -0.85}, "end_over_start_eV": {"r²SCAN": 1.37, "PBEsol": 1.46, "RPBE": 1.32}, "log10_of_the_hop's_rate_per_s": {"100 °C": {"r²SCAN": -8.7, "PBEsol": -10.5, "RPBE": -8.6, "spread": 1.9}, "400 °C": {"r²SCAN": 1.2, "PBEsol": 0.2, "RPBE": 1.3, "spread": 1.1}}, "in_r²SCAN": {"start's_distance_from_the_void_Å": 2.1, "at_the_start": {"neighbours": {"Si": {"count": 8, "shortest_Å": 2.4, "mean_Å": 2.56}, "W": {"count": 2, "shortest_Å": 2.96, "mean_Å": 3.02}}, "charge_e": -0.91, "volume_Å³": 17.5, "moment_μB": 0.0, "atoms_near": "Si 1.44 -1.86 -0.45; Si -2.37 0.51 0.24; Si -0.01 -0.37 2.46; Si -0.69 2.17 1.03; Si -0.96 -2.31 0.32; Si 1.16 1.68 -1.58; Si 2.30 -0.20 1.35; Si -1.14 0.75 -2.55; W 1.73 2.28 0.75; W -2.29 -1.28 -1.63; Si 3.24 0.62 -0.85; Si -0.24 -2.55 -2.29"}, "host_atoms_displaced_over_1_Å_at_the_start": {"Si": 2}, "rise_in_the_cell's_pressure_on_insertion_GPa": 0.32, "estimated_change_at_a_relaxed_volume_eV": {"solution_energy": 0.0, "barrier": -0.01}, "at_the_top": {"neighbours": {"Si": {"count": 5, "shortest_Å": 2.33, "mean_Å": 2.55}, "W": {"count": 4, "shortest_Å": 3.07, "mean_Å": 3.22}}, "charge_e": -0.7, "volume_Å³": 18.5, "moment_μB": 0.0, "atoms_near": "Si 1.21 1.98 -0.26; Si -1.86 0.64 -1.32; Si 1.14 -1.94 0.82; Si -0.53 -2.61 -0.94; Si 2.78 0.31 0.46; Si 1.09 0.08 -2.82; Si -2.60 0.30 1.52; W -2.69 -1.46 -0.27; W 1.34 1.80 2.21; Si -1.09 1.95 2.28; Si -1.33 -2.42 1.64; W -1.01 -1.16 -2.93; W 0.05 2.36 -2.39"}, "moving_most_across_the_top": "the guest", "at_the_end": {"neighbours": {"Si": {"count": 6, "shortest_Å": 2.36, "mean_Å": 2.52}, "W": {"count": 5, "shortest_Å": 3.01, "mean_Å": 3.27}}, "charge_e": -0.79, "volume_Å³": 18.4, "moment_μB": 0.0}, "jump_Å": 2.01, "neighbours_left_behind": 5, "other_atoms_that_moved_over_1_Å": [], "band": [[0.0, 0.0], [0.1, 0.15], [0.4, 0.44], [0.9, 1.17], [1.4, 1.67], [1.8, 1.54], [2.0, 1.43], [2.0, 1.33]], "other_bands'_tops_eV": ["1.67", "1.77", "2.20", "1.89 (unfinished)", "2.01 (unfinished)", "2.29 (unfinished)"], "moved_with_spin": false, "rise_in_the_cell's_pressure_from_start_to_top_GPa": 0.37}}, {"cell": 3, "doubts": ["Some of these results are doubtful; see the notes after them."], "solution_energy_eV": {"r²SCAN": -2.34, "PBEsol": -2.35, "RPBE": -2.19}, "barrier_eV": {"r²SCAN": 0.99, "PBEsol": 0.73, "RPBE": 0.65}, "top_over_the_element_eV": {"r²SCAN": -1.35, "PBEsol": -1.62, "RPBE": -1.54}, "end_over_start_eV": {"r²SCAN": 0.79, "PBEsol": 0.68, "RPBE": 0.59}, "log10_of_the_hop's_rate_per_s": {"100 °C": {"r²SCAN": -0.5, "PBEsol": 3.0, "RPBE": 4.0, "spread": 4.5}, "400 °C": {"r²SCAN": 5.7, "PBEsol": 7.7, "RPBE": 8.2, "spread": 2.5}}, "in_r²SCAN": {"start's_distance_from_the_void_Å": 1.1, "at_the_start": {"neighbours": {"Si": {"count": 6, "shortest_Å": 2.35, "mean_Å": 2.4}, "W": {"count": 3, "shortest_Å": 2.98, "mean_Å": 3.04}}, "charge_e": -1.24, "volume_Å³": 17.8, "moment_μB": 0.0}, "host_atoms_displaced_over_1_Å_at_the_start": {"Si": 2, "W": 2}, "rise_in_the_cell's_pressure_on_insertion_GPa": 1.25, "estimated_change_at_a_relaxed_volume_eV": {"solution_energy": -0.04, "barrier": -0.03}, "at_the_top": {"neighbours": {"Si": {"count": 5, "shortest_Å": 2.28, "mean_Å": 2.39}, "W": {"count": 5, "shortest_Å": 2.79, "mean_Å": 2.95}}, "charge_e": -1.21, "volume_Å³": 17.4, "moment_μB": 0.0}, "moving_most_across_the_top": "Si, 3.8 Å from the guest", "at_the_end": {"neighbours": {"Si": {"count": 5, "shortest_Å": 2.36, "mean_Å": 2.48}, "W": {"count": 6, "shortest_Å": 2.86, "mean_Å": 3.0}}, "charge_e": -0.84, "volume_Å³": 16.9, "moment_μB": 0.0}, "jump_Å": 2.1, "neighbours_left_behind": 3, "other_atoms_that_moved_over_1_Å": ["Si 2.5", "Si 2.4", "Si 2.2", "Si 2.1"], "band": [[0.0, 0.0], [0.2, 0.21], [1.0, 0.37], [1.0, 0.15], [0.9, 0.57], [1.6, 0.72], [1.7, 0.95], [1.8, 0.72], [2.1, 0.72], [2.2, 0.53], [2.1, 0.72]], "band's_warnings": ["neb_end_point"], "other_bands'_tops_eV": ["1.23 (unfinished)", "1.58 (unfinished)", "2.18 (unfinished)", "2.34 (unfinished)", "1.86 (unfinished)"], "moved_with_spin": false, "rise_in_the_cell's_pressure_from_start_to_top_GPa": 0.37}, "notes_on_the_results": {"doubts": ["The motion across the top is chiefly that of other atoms, so the barrier of the hopping atom's own step may differ."]}}, {"cell": 3, "solution_energy_eV": {"r²SCAN": -1.23, "PBEsol": -1.21, "RPBE": -1.1}, "barrier_eV": {"r²SCAN": 0.64, "PBEsol": 0.63, "RPBE": 0.56}, "top_over_the_element_eV": {"r²SCAN": -0.59, "PBEsol": -0.59, "RPBE": -0.53}, "end_over_start_eV": {"r²SCAN": 0.35, "PBEsol": 0.09, "RPBE": 0.12}, "log10_of_the_hop's_rate_per_s": {"100 °C": {"r²SCAN": 4.2, "PBEsol": 4.4, "RPBE": 5.3, "spread": 1.1}, "400 °C": {"r²SCAN": 8.3, "PBEsol": 8.5, "RPBE": 8.9, "spread": 0.6}}, "in_r²SCAN": {"start's_distance_from_the_void_Å": 0.5, "at_the_start": {"neighbours": {"Si": {"count": 5, "shortest_Å": 2.36, "mean_Å": 2.44}, "W": {"count": 5, "shortest_Å": 2.77, "mean_Å": 2.97}}, "charge_e": -0.93, "volume_Å³": 16.8, "moment_μB": 0.0}, "host_atoms_displaced_over_1_Å_at_the_start": {"Si": 1}, "rise_in_the_cell's_pressure_on_insertion_GPa": 1.21, "estimated_change_at_a_relaxed_volume_eV": {"solution_energy": -0.04, "barrier": -0.01}, "at_the_top": {"neighbours": {"Si": {"count": 6, "shortest_Å": 2.31, "mean_Å": 2.57}, "W": {"count": 4, "shortest_Å": 2.79, "mean_Å": 2.92}}, "charge_e": -0.79, "volume_Å³": 16.9, "moment_μB": 0.0, "atoms_near": "Si 0.06 -2.07 1.01; Si 1.09 2.09 -0.52; Si -1.42 1.29 1.59; Si -0.56 0.86 -2.38; Si 0.95 1.80 1.88; W -2.28 -1.07 1.19; Si 0.88 -1.51 -2.23; W 0.12 -0.39 2.92; W -1.61 -1.51 -1.98; W 2.09 0.53 -2.03; Si 2.88 -0.78 -0.04; Si -3.21 0.12 -0.77; Si 2.60 -0.37 2.36; W -0.69 3.47 0.50"}, "moving_most_across_the_top": "the guest", "at_the_end": {"neighbours": {"Si": {"count": 6, "shortest_Å": 2.44, "mean_Å": 2.56}, "W": {"count": 4, "shortest_Å": 2.77, "mean_Å": 2.92}}, "charge_e": -0.77, "volume_Å³": 16.7, "moment_μB": 0.0}, "jump_Å": 1.9, "neighbours_left_behind": 5, "other_atoms_that_moved_over_1_Å": ["Si 2.5", "Si 1.4"], "band": [[0.0, 0.0], [0.3, 0.16], [0.7, 0.51], [1.1, 0.67], [1.4, 0.49], [1.7, 0.32], [1.7, 0.4], [1.7, 0.3], [1.8, 0.35], [1.9, 0.59], [1.9, 0.4]], "band's_warnings": ["neb_end_point"], "other_bands'_tops_eV": ["1.16", "1.16", "0.68 (to no well)", "0.68 (to no well)", "1.38 (unfinished)", "1.88 (unfinished)", "1.89 (unfinished)"], "proposed_paths_that_gave_no_band": 1, "moved_with_spin": false, "rise_in_the_cell's_pressure_from_start_to_top_GPa": 0.19}}], "run_times": ["a search for paths on the learned potential PET-MAD-S 1.6 (109 atoms): 4,915 s on 16 vCPUs (AMD EPYC).", "r²SCAN relaxations and elastic bands in our DFT code, for a guest in a void, 23 runs (109 atoms): 23 to 132 s each on one H200.", "searches for saddles and their ends with a learned potential, and not DFT, 11 runs (109 atoms): 35 to 168 s each on one shared H100.", "a search for paths on the learned potential PET-MAD-S 1.6, 6 runs (109 atoms): 1,707 to 3,502 s each on 4 vCPUs (AMD EPYC).", "searches for lower electronic states, and single points in r²SCAN, PBEsol and RPBE, in our DFT code, 9 runs (108 to 109 atoms): 21 to 84 s each on one H200.", "r²SCAN relaxations and elastic bands in our DFT code, for a guest in a void, 2 runs (109 atoms): 13 to 27 s each on one H100.", "searches for lower electronic states, and single points in r²SCAN, PBEsol and RPBE, in our DFT code, 2 runs (108 to 109 atoms): 27 to 67 s each on one H100.", "r²SCAN relaxation of an element's crystal in our DFT code (1 atoms): 9 s on 8 vCPUs (AMD EPYC).", "PBEsol relaxation of an element's crystal in our DFT code (1 atoms): 7 s on 8 vCPUs (AMD EPYC).", "RPBE relaxation of an element's crystal in our DFT code (1 atoms): 9 s on 8 vCPUs (AMD EPYC)."]}